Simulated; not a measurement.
{"formula": "NiP2Se6", "space_group": "C2", "property": "Seebeck coefficient against doping and temperature", "of": {"carriers": "holes"}, "method": {"name": "Boltzmann equation at a constant relaxation time, on HSE06's bands with spin–orbit coupling, as our own script fitted them to its levels and r²SCAN's", "program": "The DFT code and BoltzTraP2 26.3.1", "known_error": "In our tests on 16 doped crystals with gaps under 1 eV in r²SCAN, it missed 66 measured coefficients by 20 μV/K in the median, and nine in ten by under 70."}, "notes": ["BoltzTraP2 interpolated the bands from 408 k-points that symmetry leaves distinct, and misses further points near the edges by about 2 meV.", "The undoped values hang on the gap, and the coefficient above all on the assumption that electrons and holes have the same relaxation time. At 300 K they hold only for a perfect crystal, since a real one's defects can outnumber so few carriers. At 300 K the coefficient can be tens of μV/K off, since the sums count no state over 18 kT from the Fermi level.", "Each mass is that of one parabolic band with as many holes and the same conductivity or Seebeck coefficient. Those are of the holes alone, and count the undoped crystal's own among them.", "The values without an axis are for grains of all orientations side by side. In so low a symmetry the axes are the conductivity's principal ones, which are found anew at each doping and temperature.", "While one sign of carrier conducts, the coefficient depends on how the relaxation time changes with energy, and not on its length. The second set of values has scattering in proportion to the density of states, which in doped crystals missed measurements by more, nearly always falling short, and sometimes had the wrong sign.", "Doping only moves the Fermi level in the static crystal's bands, which is crude at 10²¹ per cm³. Phonon drag and polarons are left out, and whether the crystal can be so doped or so heated isn't calculated."], "caution": "The crystal's structure or ground state is in some doubt; see the notes after the results.", "structure": {"cell": {"a": 6.084, "b": 10.543, "c": 6.838, "beta": 106.07}, "sites": [["Ni", "2a", 0, 0, 0], ["P", "4c", 0.0515, 0.667, 0.1648], ["Se", "4c", 0.2271, 0.8501, 0.245], ["Se", "4c", 0.224, 0.1511, 0.2422], ["Se", "4c", 0.2265, -0.001, 0.7591]], "relaxed_in": "r²SCAN+rVV10", "starting_structure": "a calculated one from the Alexandria database"}, "values": {"net_doping_per_cm3": [1e+18, 1e+19, 1e+20, 1e+21], "seebeck_coefficient_microvolt_per_K": {"300 K": [440, 250, 103, 60], "600 K": [430, 371, 198, 99], "900 K": [72, 243, 273, 134]}, "seebeck_coefficient_with_scattering_by_density_of_states_microvolt_per_K": {"300 K": [360, 174, 44, -54], "600 K": [435, 278, 102, -31], "900 K": [262, 284, 166, 9]}, "seebeck_coefficient_by_axis_microvolt_per_K": {"best conducting": {"300 K": [440, 250, 99, 46], "600 K": [473, 362, 185, 82], "900 K": [181, 299, 258, 116]}, "second": {"300 K": [441, 252, 110, 68], "600 K": [469, 382, 209, 109], "900 K": [153, 298, 286, 143]}, "third": {"300 K": [430, 241, 105, 108], "600 K": [-86, 397, 256, 153], "900 K": [-353, -173, 314, 190]}}, "conductivity_over_relaxation_time_1e18_per_ohm_m_s": {"300 K": [0.06, 0.58, 4.8, 22], "600 K": [0.056, 0.41, 3.5, 19], "900 K": [0.36, 0.45, 2.4, 15]}, "conductivity_over_relaxation_time_by_axis_1e18_per_ohm_m_s": {"best conducting": {"300 K": [0.11, 1.0, 8.5, 32], "600 K": [0.093, 0.71, 6.0, 28], "900 K": [0.49, 0.68, 3.8, 22]}, "second": {"300 K": [0.066, 0.64, 5.4, 29], "600 K": [0.062, 0.47, 4.1, 25], "900 K": [0.39, 0.52, 2.9, 20]}, "third": {"300 K": [0.0071, 0.067, 0.5, 5.2], "600 K": [0.012, 0.052, 0.47, 4.4], "900 K": [0.2, 0.16, 0.43, 3.7]}}, "undoped_seebeck_coefficient_microvolt_per_K": {"300 K": 429, "600 K": 152, "900 K": 46}, "undoped_seebeck_coefficient_with_scattering_by_density_of_states_microvolt_per_K": {"300 K": 860, "600 K": 424, "900 K": 255}, "undoped_seebeck_coefficient_by_axis_microvolt_per_K": {"best conducting": {"300 K": 718, "600 K": 304, "900 K": 159}, "second": {"300 K": 522, "600 K": 248, "900 K": 129}, "third": {"300 K": -764, "600 K": -502, "900 K": -366}}, "undoped_conductivity_over_relaxation_time_1e18_per_ohm_m_s": {"300 K": 5e-05, "600 K": 0.033, "900 K": 0.36}, "undoped_conductivity_over_relaxation_time_by_axis_1e18_per_ohm_m_s": {"best conducting": {"300 K": 7.6e-05, "600 K": 0.048, "900 K": 0.48}, "second": {"300 K": 5.2e-05, "600 K": 0.034, "900 K": 0.38}, "third": {"300 K": 2.2e-05, "600 K": 0.016, "900 K": 0.21}}, "undoped_carriers_of_each_sign_per_cm3": {"300 K": 590000000000000.0, "600 K": 5.2e+17, "900 K": 8e+18}, "fermi_level_below_the_valence_band_top_eV": {"300 K": [-0.06, 0.0, 0.1, 0.26], "600 K": [-0.2, -0.09, 0.05, 0.23], "900 K": [-0.23, -0.19, -0.03, 0.18]}, "conductivity_mass_in_electron_masses": {"300 K": [0.47, 0.48, 0.59, 1.3], "600 K": [0.68, 0.69, 0.79, 1.5], "900 K": [1.1, 1.1, 1.2, 1.8]}, "seebeck_mass_in_electron_masses": {"300 K": [0.66, 0.68, 0.8, 2.0], "600 K": [0.89, 0.91, 1.0, 1.8], "900 K": [1.2, 1.3, 1.3, 1.7]}, "highest_power_factor_over_relaxation_time_1e10_W_per_m_K2_s": {"300 K": 8.0, "600 K": 19, "900 K": 28}, "doping_at_that_power_factor_per_cm3": {"300 K": 1e+21, "600 K": 1e+21, "900 K": 8e+20}, "seebeck_coefficient_at_that_power_factor_microvolt_per_K": {"300 K": 60, "600 K": 99, "900 K": 146}, "with_a_coefficient_of_at_least_100_microvolt_per_K": {"highest_power_factor_over_relaxation_time_1e10_W_per_m_K2_s": {"300 K": 5.2, "600 K": 19}, "doping_at_that_power_factor_per_cm3": {"300 K": 7e+19, "600 K": 1e+21}, "seebeck_coefficient_at_that_power_factor_microvolt_per_K": {"300 K": 125, "600 K": 100}}, "gap_of_these_bands_eV": 0.56}, "ground_state": {"method": "r²SCAN+rVV10", "program": "dft", "energy_above_hull_meV_per_atom": 45, "magnetic_order": "none"}, "notes_on_the_results": {"notes": ["The bands are r²SCAN's, corrected by a fit to HSE06's own levels at 40 k-points. Near the edges the fit misses a point that is left out of it by about 7 meV, on average.", "The bands have a gap of 0.56 eV, against a gap of 0.20 eV in r²SCAN with spin–orbit coupling.", "Within 0.3 eV of their top, the valence bands have maxima at Γ (one valley), at a point near k = (0.28, 1, 0.15) (2 valleys, in one spin–orbit branch, 0.20 eV lower), at a point near k = (0.39, 1, −0.37) (2 valleys, in one spin–orbit branch, 0.24 eV lower), at Γ (one valley, 0.24 eV lower) and further off at other points. Here k is in the reciprocal axes of the conventional cell. Valleys with a barrier of under 15 meV between them count as one. Where the coupling parts the spins, a valley that is named for a point may lie beside it.", "The undoped crystal's own electrons and holes change the coefficient by 10 μV/K or more up to 10¹⁸ per cm³ at 600 K and up to 10¹⁹ at 900 K, and the second set's often at heavier doping and lower temperature too. Those values hang on the gap, and on giving electrons and holes the same relaxation time.", "The highest power factor is sought among the dopings of 10¹⁷ to 10²¹ per cm³ that give the coefficient the carriers' own sign, and leave the Fermi level within 0.5 eV of the gap. At 300 and 600 K it is still rising at one of those limits. At 300 and 600 K its coefficient is under 100 μV/K in size, so the carriers' own conduction of heat would leave a poor thermoelectric.", "The remaining notes are on the crystal's structure and ground state.", "In r²SCAN+rVV10, a gap as narrow as this crystal's is often half the real one, or less."]}, "run_times": {"this_property": ["r²SCAN single point, 2 runs (9 atoms): 13 s (48 k-points) and 28 s (180 k-points) on 4 vCPUs (AMD EPYC).", "r²SCAN single point with band energies (9 atoms, 108 k-points, bands at 197 k-points): 27 s on 16 vCPUs (AMD EPYC).", "r²SCAN single point with band energies, 2 runs (9 atoms, 108 k-points): 23 s (bands at 34 k-points) and 44 s (bands at 72 k-points) on 4 vCPUs (AMD EPYC).", "r²SCAN+SOC single point with band energies, 8 runs (9 atoms, 100 k-points): from 24 s (bands at 8 k-points) to 70 s (bands at 85 k-points) on 16 vCPUs (Intel Xeon), summing to 5.8 min.", "Gaussian-process model of a hybrid's correction to the bands, 3 runs: 2 to 4 s each on 4 vCPUs, summing to 10 s.", "HSE06+SOC single point with band energies, 2 runs (9 atoms, 3×3×3 k-mesh, light settings): 3.5 min (bands at 12 k-points) and 4.8 min (bands at 18 k-points) on 16 vCPUs (Intel Xeon).", "BoltzTraP2, band interpolation and Boltzmann transport (9 atoms, 14 bands, 408 irreducible k-points): 8 s on 4 vCPUs (AMD EPYC).", "BoltzTraP2, band interpolation and search for valleys (9 atoms, 14 bands, 408 irreducible k-points): 4 s on 4 vCPUs (AMD EPYC).", "Together these used 4.0 vCPU-hours."]}}